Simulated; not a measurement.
{"material": "ZnO with Cd on 25% of the cation sites, as a (0001) film at +1% biaxial strain", "wanted": "its permittivity, stiffness and piezoelectric constants", "series": ["ZnO with 12 X on cation sites, in a cell of 48 formula units, as a film at +1% strain: the element X changes", "ZnO with n Cd on cation sites, in a cell of 48 formula units, as a film at +1% strain: the number n changes", "ZnO with 12 Cd on cation sites, in a cell of 48 formula units, as a film: the strain changes"], "method": "Plane-wave PAW DFT in our DFT code, at 0 K, in a neutral periodic cell of 48 formula units, Zn36Cd12O48, with a smooth cutoff centred at 570 eV (510 in HSE06). Structures were searched with the learned potential PET-MAD, and relaxed on the forces of r²SCAN+rVV10. The cations are in one fixed quasi-random arrangement. The film is a bulk cell with no surfaces, whose plane is held at this strain from the same composition's stress-free wurtzite phase (positive is tensile). Its height is free. Values in r²SCAN, PBEsol and LDA are each relaxed again in that functional, on its own lattice. Gaps are between the last filled and the first empty level on four k-points that include Γ, after a search for lower electronic states, and HSE06's are on the r²SCAN+rVV10 structures. Optical permittivities and Born charges are by perturbation theory, on k-points that our DFT code refines. The ions' harmonic response, the stiffness and the Berry phases are by finite differences on a shifted 2×2×2 k-mesh.", "definitions": "Permittivities are relative and at fixed strain, stiffnesses are at fixed field, and piezoelectric constants are the proper ones. All are those of one domain, with no part from moving walls, hopping defects or a change of phase. Axis 3 is c, from a cation to the anion that it bonds along c, and the tensors are averaged about it. d33f = e33/C33 and e31f = e31 − e33·C13/C33 are a clamped film's, kt² = e33²/(e33² + ε₀·ε33·C33), and the sound speed is the longitudinal one at open circuit. Stiffnesses are the slopes of the stress in the strained state, and C13 is that of σ3. The effective polar frequency is that at which one vibration with all the Born charges' strength would give the ions' part of the permittivity. The shifts are means along axis 3, for a field or a strain along it, and linearity is tested only there. Coordinations are Hoppe's effective ones.", "known_errors": ["Mean errors of r²SCAN+rVV10 against measurements at room temperature, with marks that were set beforehand: undoped wurtzites' stiffness, 5% on 15 values (mark 10%); undoped wurtzites' piezoelectric constants, 17% on 6 values (mark 20%); undoped wurtzites' static permittivity, 8% on 5 values (mark 15%); d33 in wurtzite alloys other than AlScN, 57% on 4 values (mark 30%), which misses; their gain in d33, 37% on 6 changes with doping (mark 50%); wurtzites' optical permittivity, 12% on 11 values (mark 10%) and 37% on 5 changes with doping (mark 50%), which misses.", "For ZnO and its alloys alone, the sizes were off by these amounts: static permittivity +12 to +18% (2 values); constants e +9 to +43% (3 values); constants d +71 to +122% (2 values); stiffness −19 to +14% (5 values); optical permittivity +13 to +20% (7 values).", "Most alloys' measured values are films' or resonators', and laboratories differ by up to about half, so that error may not all be the method's. Strained films, GaN's piezoelectric constants and hosts other than AlN, GaN and ZnO weren't checked against measurements.", "Against denser k-meshes, in three alloys, the semilocal permittivities, stiffnesses and e33 moved by 0.2% at most, and the shears' e by under 2%.", "In 8 polar cells VASP, along our DFT code's patterns of shifts, differed on average by 12.6% in the ions' part of ε33, 1.2% in e33 and 0.3% in C33.", "In 12 nitride alloys, the standard deviation between two or three quasi-random arrangements was 0 to 8% in e33, 1 to 12% in d33f and 0 to 5% in ε33."], "doubts": ["Some of these results are doubtful; see the notes after them."], "phases": {"wurtzite": {"static_permittivity_33": {"r²SCAN+rVV10": 10.85, "r²SCAN": 10.94, "PBEsol": 12.81, "LDA": 11.97}, "static_permittivity_11": {"r²SCAN+rVV10": 9.82, "r²SCAN": 9.89, "PBEsol": 12.12, "LDA": 11.35}, "optical_permittivity_33": {"r²SCAN+rVV10": 5.0, "r²SCAN": 4.92, "PBEsol": 6.47, "LDA": 6.18}, "optical_permittivity_11": {"r²SCAN+rVV10": 5.06, "r²SCAN": 4.96, "PBEsol": 6.78, "LDA": 6.47}, "e33_C_per_m2": {"r²SCAN+rVV10": 1.61, "r²SCAN": 1.54, "PBEsol": 1.5, "LDA": 1.58}, "e31_C_per_m2": {"r²SCAN+rVV10": -0.61, "r²SCAN": -0.57, "PBEsol": -0.57, "LDA": -0.62}, "e15_C_per_m2": {"r²SCAN+rVV10": -0.5, "r²SCAN": -0.47, "PBEsol": -0.47, "LDA": -0.51}, "d33f_pm_per_V": {"r²SCAN+rVV10": 9.76, "r²SCAN": 9.34, "PBEsol": 9.15, "LDA": 8.77}, "e31f_C_per_m2": {"r²SCAN+rVV10": -1.68, "r²SCAN": -1.55, "PBEsol": -1.49, "LDA": -1.62}, "thickness_coupling_kt2_percent": {"r²SCAN+rVV10": 14.1, "r²SCAN": 13.0, "PBEsol": 10.8, "LDA": 11.6}, "C33_GPa": {"r²SCAN+rVV10": 165, "r²SCAN": 165, "PBEsol": 164, "LDA": 181}, "C11_GPa": {"r²SCAN+rVV10": 186, "r²SCAN": 184, "PBEsol": 178, "LDA": 195}, "C12_GPa": {"r²SCAN+rVV10": 123, "r²SCAN": 117, "PBEsol": 113, "LDA": 127}, "C13_GPa": {"r²SCAN+rVV10": 109, "r²SCAN": 104, "PBEsol": 101, "LDA": 114}, "C44_GPa": {"r²SCAN+rVV10": 32, "r²SCAN": 34, "PBEsol": 32, "LDA": 33}, "sound_speed_along_c_km_per_s": {"r²SCAN+rVV10": 5.63, "r²SCAN": 5.62, "PBEsol": 5.53, "LDA": 5.71}, "gap_eV": {"r²SCAN+rVV10": 0.78, "r²SCAN": 0.83, "PBEsol": 0.33, "LDA": 0.38, "HSE06": 2.02}, "lattice_constants_A": {"r²SCAN+rVV10": [3.353, 5.237], "r²SCAN": [3.364, 5.257], "PBEsol": [3.354, 5.263], "LDA": [3.311, 5.198]}, "what_explains_them_in_r²SCAN+rVV10": {"c_over_a": 1.562, "mean_u": 0.3888, "least_and_most_buckling_of_a_column_A": [0.38, 0.66], "volume_per_cation_site_A3": 25.49, "density_g_per_cm3": 6.068, "by_element": {"Zn": {"coordination": 4.0, "bond_A": 1.979, "bader_charge_e": 1.29, "born_charge_11_33_e": [2.16, 2.15], "shift_against_O_pm_per_MV_per_cm": 0.34, "shift_against_O_pm_per_percent_of_strain": 1.36}, "Cd": {"coordination": 4.0, "bond_A": 2.184, "bader_charge_e": 1.21, "born_charge_11_33_e": [2.23, 2.27], "shift_against_O_pm_per_MV_per_cm": 0.48, "shift_against_O_pm_per_percent_of_strain": 2.4}, "O": {"coordination": 3.8, "bond_A": 2.01, "bader_charge_e": -1.27, "born_charge_11_33_e": [-2.18, -2.18]}}, "mean_stress_in_the_plane_GPa": 1.7, "effective_polar_frequency_11_33_per_cm": [382, 345], "ions'_part_of_the_permittivity_33": {"linear": 5.85, "between fields of ±1 MV/cm": 5.85}, "with_the_ions_clamped": {"e33_C_per_m2": -0.63, "C33_GPa": 266}, "ions'_part_of_e33_C_per_m2": {"linear": 2.24, "between strains of ±0.5%": 2.24}}}}, "changes": {"from": "ZnO with Cd on 25% of the cation sites, as a (0001) film at 0% biaxial strain", "the wurtzite phase's static permittivity along c": {"r²SCAN+rVV10": 0.28, "r²SCAN": 0.27, "PBEsol": 0.18, "LDA": 0.17, "methods_agree_on_the_sign": "yes"}, "the wurtzite phase's e33, in C/m²": {"r²SCAN+rVV10": 0.15, "r²SCAN": 0.15, "PBEsol": 0.14, "LDA": 0.14, "methods_agree_on_the_sign": "yes"}, "the wurtzite phase's d33 with its plane clamped, in pm/V": {"r²SCAN+rVV10": 1.87, "r²SCAN": 1.78, "PBEsol": 1.69, "LDA": 1.58, "methods_agree_on_the_sign": "yes"}, "the wurtzite phase's thickness coupling kt², in %": {"r²SCAN+rVV10": 3.2, "r²SCAN": 3.0, "PBEsol": 2.5, "LDA": 2.6, "methods_agree_on_the_sign": "yes"}, "the wurtzite phase's C33, in GPa": {"r²SCAN+rVV10": -19, "r²SCAN": -19, "PBEsol": -18, "LDA": -19, "methods_agree_on_the_sign": "yes"}}, "r²SCAN+rVV10_structure_of_the_wurtzite_phase": {"cell_A": [[10.058, 0.0, 0.0], [0.0, 11.614, 0.0], [0.0, 0.0, 10.474]], "fractional_positions": {"Zn": "0.9972 0.0058 0.9997; 0.1577 0.2525 0.0043; 0.9986 0.1637 0.2510; 0.1608 0.4128 0.2457; 0.9922 0.0034 0.5012; 0.1533 0.2536 0.4990; 0.9939 0.1672 0.7521; 0.1548 0.4143 0.7565; 0.9979 0.4979 0.9971; 0.0005 0.6694 0.2553; 0.1575 0.9219 0.2554; 0.9949 0.5006 0.5054; 0.1560 0.7529 0.5015; 0.9910 0.6637 0.7443; 0.1567 0.9193 0.7451; 0.3270 0.1746 0.2585; 0.5036 0.4103 0.2544; 0.5086 0.2480 0.4928; 0.3300 0.4940 0.0061; 0.5049 0.7451 0.9943; 0.5047 0.9229 0.2568; 0.5087 0.7510 0.5054; 0.5067 0.9149 0.7438; 0.8370 0.2504 0.9976; 0.6719 0.1619 0.2590; 0.6755 0.9981 0.5022; 0.8347 0.2494 0.5046; 0.6762 0.1618 0.7422; 0.8376 0.4149 0.7529; 0.6702 0.5034 0.9955; 0.8375 0.7492 0.9977; 0.8401 0.9187 0.2534; 0.6752 0.5020 0.5066; 0.8349 0.7512 0.5017; 0.6775 0.6706 0.7531; 0.8395 0.9156 0.7465", "Cd": "0.1553 0.7496 0.9950; 0.3332 0.9973 0.0107; 0.5067 0.2531 0.0074; 0.3328 0.9992 0.4881; 0.3265 0.1650 0.7418; 0.5054 0.4156 0.7430; 0.3343 0.6675 0.2469; 0.3280 0.4957 0.4885; 0.3308 0.6711 0.7466; 0.6740 0.9947 0.9987; 0.8386 0.4135 0.2483; 0.6702 0.6711 0.2465", "O": "0.9991 0.0032 0.1899; 0.1609 0.2479 0.1950; 0.9947 0.1654 0.4407; 0.1431 0.4120 0.4331; 0.9963 0.0065 0.6899; 0.1456 0.2565 0.6876; 0.9991 0.1688 0.9420; 0.1635 0.4161 0.9475; 0.0134 0.5112 0.1855; 0.1542 0.7613 0.2037; 0.9958 0.6634 0.4451; 0.1453 0.9135 0.4431; 0.9975 0.5000 0.6945; 0.1455 0.7564 0.6916; 0.9827 0.6539 0.9318; 0.1524 0.9266 0.9324; 0.3310 0.0046 0.2248; 0.5028 0.2426 0.2175; 0.3284 0.1871 0.4491; 0.5194 0.4138 0.4449; 0.3327 0.9806 0.6979; 0.5155 0.2374 0.6810; 0.3200 0.1763 0.9510; 0.5007 0.4319 0.9505; 0.3338 0.4822 0.1996; 0.5006 0.7703 0.1810; 0.3328 0.6845 0.4604; 0.5195 0.9109 0.4442; 0.3145 0.4899 0.6965; 0.5182 0.7515 0.6933; 0.3415 0.6579 0.9601; 0.4998 0.9036 0.9312; 0.6719 0.9991 0.2077; 0.8327 0.2340 0.1865; 0.6742 0.1626 0.4481; 0.8339 0.4138 0.4568; 0.6732 0.9968 0.6935; 0.8348 0.2526 0.6937; 0.6816 0.1709 0.9298; 0.8331 0.4148 0.9457; 0.6551 0.4932 0.1836; 0.8502 0.7598 0.1865; 0.6709 0.6653 0.4551; 0.8356 0.9139 0.4430; 0.6863 0.5093 0.6954; 0.8351 0.7540 0.6900; 0.6725 0.6679 0.9450; 0.8525 0.9078 0.9344"}}, "notes_on_the_results": {"doubts": ["In PBEsol and LDA the wurtzite phase's gap is under 0.6 eV, where a functional's error in the gap can weigh heavily on the responses."]}, "run_times": ["one phase's search with PET-MAD, and its r²SCAN+rVV10 relaxations in our DFT code, 2 runs (96 atoms): 112 to 155 s each on 4 vCPUs (AMD EPYC).", "one phase's r²SCAN+rVV10 relaxations in our DFT code as a clamped film, with starts and steps from PET-MAD (96 atoms): 107 s on 4 vCPUs (AMD EPYC).", "r²SCAN+rVV10 relaxations and responses to fields and strains, for 1 phase, in our DFT code (96 atoms): 123 s on one H100.", "the phases relaxed again in r²SCAN, in our DFT code, with steps from PET-MAD (96 atoms): 70 s on 8 vCPUs (AMD EPYC).", "r²SCAN relaxations and responses to fields and strains, for 1 phase, in our DFT code (96 atoms): 79 s on one H100.", "the phases relaxed again in PBEsol, in our DFT code, with steps from PET-MAD (96 atoms): 133 s on 8 vCPUs (AMD EPYC).", "PBEsol relaxations and responses to fields and strains, for 1 phase, in our DFT code (96 atoms): 71 s on one H100.", "the phases relaxed again in LDA, in our DFT code, with steps from PET-MAD (96 atoms): 65 s on 8 vCPUs (AMD EPYC).", "LDA relaxations and responses to fields and strains, for 1 phase, in our DFT code (96 atoms): 68 s on one H100.", "HSE06 single points in our DFT code, with a search for lower electronic states (96 atoms): 29 s on one H100."]}